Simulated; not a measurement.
{"formula": "Mn3Si2Se6", "space_group": "P-31c", "property": "effective masses", "method": {"name": "r²SCAN without spin–orbit coupling or phonons, as the bare bands' conductivity masses, averaged over each edge's carriers at 300 K", "program": "The DFT code and BoltzTraP2 26.3.1", "known_error": "We have no test on magnets, whose masses depend strongly on the functional."}, "notes": ["A carrier's mass is the harmonic mean over directions.", "The distance to the next band is the least at one k-point, among the states within 0.1 eV of the edge.", "A density-of-states mass is that of one band with both spins which would hold as many carriers.", "Spin–orbit coupling splits a degenerate valence top, and can make the holes' density-of-states mass lighter.", "The moments are held in their order, which a real crystal may have lost at 300 K. Another order, even of nearly the same energy, can halve or double a heavy mass.", "Coordinates of k are in the reciprocal axes of the conventional cell.", "The remaining notes are on the crystal's structure and ground state.", "r²SCAN can choose the wrong magnetic order, or give one to a crystal that really has none."], "caution": "The crystal's structure or ground state is in some doubt; see the notes after the results.", "values": {"electron_mass_mₑ": 1.0, "electron_masses_by_direction_mₑ": {"in the ab plane": 0.73, "along c": 7.0}, "electron_density_of_states_mass_mₑ": 1.6, "effective_density_of_conduction_states_at_300_K_per_cm3": 5e+19, "conduction_bottom_at": "near k = (0.33, 0.33, 0.33)", "distance_to_the_next_conduction_band_of_its_spin_eV": 0.0, "distance_to_the_conduction_bottom_of_the_other_spin_eV": 0.37, "hole_mass_mₑ": 1.3, "hole_masses_by_direction_mₑ": {"in the ab plane": 1.2, "along c": 1.3}, "hole_density_of_states_mass_mₑ": 2.0, "effective_density_of_valence_states_at_300_K_per_cm3": 7.1e+19, "valence_top_at": "Γ", "distance_to_the_next_valence_band_of_its_spin_eV": 0.0, "distance_to_the_valence_top_of_the_other_spin_eV": 0.25}, "structure": {"cell": {"a": 6.501, "c": 13.514}, "sites": [["Mn", "2c", "1/3", "2/3", 0.25], ["Mn", "4f", "1/3", "2/3", -0.0037], ["Si", "4e", 0, 0, 0.0849], ["Se", "12i", -0.0038, 0.3385, 0.6265]], "relaxed_in": "r²SCAN", "starting_structure": "a calculated one from the Materials Project"}, "ground_state": {"method": "r²SCAN", "program": "dft", "energy_above_hull_meV_per_atom": 9, "magnetic_order": "ferrimagnetic"}, "notes_on_the_results": {"notes": ["Two bands of one spin meet at the valence top, to within 5 meV.", "The remaining notes are on the crystal's structure and ground state.", "In rougher runs, whose k-points may differ, another magnetic order lies only 0.3 meV per Mn below the one that is given, and has a gap in r²SCAN that is about 0.5 eV wider.", "Without a U, the gap in r²SCAN of a compound with moments on an open d shell can be several times too narrow."]}, "run_times": {"this_property": ["r²SCAN single point with band energies, 7 runs (22 atoms, 108 k-points, spin-polarised): from 14 s (bands at 1 k-point) to 2.4 min (bands at 320 k-points) on 16 vCPUs, summing to 8.1 min.", "BoltzTraP2, band interpolation and Boltzmann transport (22 atoms, 9 bands, 585 irreducible k-points): 15 s on 4 vCPUs (Intel Xeon).", "Together these used 2.2 vCPU-hours."]}}